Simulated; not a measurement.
{"formula": "CaAgGaF6", "space_group": "P-31c", "property": "dielectric response", "method": {"name": "r²SCAN perturbation theory, at 0 K", "program": "dft"}, "notes": ["The indices and the reflectance, at normal incidence, hold well below the gap and above the vibrations, and the polarisability is by Clausius and Mossotti's relation. A single permittivity is a mean over directions, and the single index and the reflectance follow from the mean electronic permittivity. The principal indices are listed lowest first, and the birefringence is their spread.", "Tensors have x along a and y in the plane of a and b, and a Born tensor is that of the atom at its site's listed position, with a row for each direction of the field.", "The listed frequencies are harmonic, at Γ and transverse, with each degenerate set given once. Stability away from Γ wasn't calculated.", "The remaining notes are on the crystal's structure and ground state.", "r²SCAN puts Cu's and Ag's filled d levels too high, so such a compound's gap is typically 1 to 2 eV too narrow, and can close."], "caution": "Some of these results are doubtful; see the notes after them.", "structure": {"cell": {"a": 5.67, "c": 9.343}, "sites": [["Ag", "2b", 0, 0, 0], ["Ca", "2c", "1/3", "2/3", 0.25], ["Ga", "2d", "2/3", "1/3", 0.25], ["F", "12i", 0.048, 0.3937, 0.6379]], "relaxed_in": "r²SCAN", "starting_structure": "a calculated one from the Alexandria database"}, "values": {"static_permittivity": null, "electronic_permittivity": 2.27, "ionic_permittivity": null, "refractive_index": 1.51, "principal_refractive_indices": [1.481, 1.517, 1.517], "birefringence": 0.037, "reflectance_below_the_gap": 0.041, "electronic_polarisability_Å3_per_formula_unit": 9.21, "static_permittivity_tensor": null, "electronic_permittivity_tensor": [[2.3, 0, 0], [0, 2.3, 0], [0, 0, 2.19]], "born_charges_e": [{"site": "Ag", "mean": 1.36, "tensor": [[1.4, -0.02, 0], [0.02, 1.4, 0], [0, 0, 1.27]]}, {"site": "Ca", "mean": 2.35, "tensor": [[2.53, 0, 0], [0, 2.53, 0], [0, 0, 2.0]]}, {"site": "Ga", "mean": 3.0, "tensor": [[3.11, 0, 0], [0, 3.11, 0], [0, 0, 2.78]]}, {"site": "F", "mean": -1.12, "tensor": [[-1.14, -0.13, 0.08], [-0.15, -1.2, -0.33], [0.05, -0.34, -1.01]]}], "infrared_active_frequencies_cm-1": [27, 73, 101, 106, 109, 191, 209, 270, 288, 327, 347, 368, 443, 477], "permittivity_that_each_adds": null, "other_optical_frequencies_cm-1": [54, 72, 83, 85, 133, 202, 204, 225, 229, 261, 286, 340, 364, 365, 369, 370, 470, 514, 519, 521], "highest_polar_longitudinal_frequency_cm-1": 540}, "ground_state": {"method": "r²SCAN", "program": "dft", "energy_above_hull_meV_per_atom": 54, "magnetic_order": "none"}, "notes_on_the_results": {"notes": ["The static permittivity is too unsure to count as a result. It rests on a polar vibration so soft, at 27 cm⁻¹, that a small error in the forces would change it by more than a fifth. As calculated, the static permittivity would be 6.04 in the plane of a and b and 28.8 along c, with a mean of 13.6. The polar vibrations' mean frequency, weighted by what each adds and taken over inverse squares, is only roughly 32 cm⁻¹.", "The lowest optical vibration's kinetic energy is 50% F, 34% Ag and 10% Ga, and the highest one's 100% F.", "The structure's symmetry forbids piezoelectricity."], "on_the_method": {"known_error": "In our tests against measurements, in r²SCAN, electronic permittivities under 5, in transition metals' compounds, were typically 10% off (4 crystals)."}}, "run_times": {"this_property": ["r²SCAN DFPT Γ-point phonons, permittivity and Born charges with their ground state (18 atoms, 48 k-points, further k-points of its own for the field's response): 35 s on 16 vCPUs (AMD EPYC)."]}}